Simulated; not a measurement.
{"subject": "A step of wet etching: the Zn–O bond of Zn(OH)(H₂O)₂–OIn(OH)₂(H₂O), attacked in water by HCl, with 3 further water molecules", "context": "The cluster is a free molecule that stands for one site of an oxide of In, Ga, Zn or Sn, such as IGZO or ITO, with no lattice to hold it. A metal starts with at most four neighbours here, fewer than it has in many solids, and so may react far more easily than its film. Its levels include its uptake of water, which is taken to be fast, so they aren't like for like with a nonmetal's. It can take up only the case's own few waters, which it shares with any second metal, so it may still have too few. The etchant is met in hydrochloric acid and the SC-2 clean. Clusters and etchants are crossed systematically, so this needn't be a workable etch, and one step's rate isn't a film's etch rate.", "cluster_smiles": "[OH][In]([OH])(<-[OH2])[O:2][Zn:1]([OH])(<-[OH2])<-[OH2]", "etchant_smiles": "[ClH:3]", "numbered_atoms": "1 is the centre, 2 leaves it, and 3 or an atom like it attacks. Protons on N, O, S and halogens are free to move, so the names are of the starting forms.", "total_charge": 0, "method": {"search": "A learned potential (OrbMol-v2), with a correction for the solvent that we fitted to DFT, searched at random for the complexes, intermediates and saddles, with protons passing directly or by way of the other molecules. It kept only paths on which the named etchant breaks the named bond, though a water may bind the centre too, and which leave the cluster's other bonds whole. So an attack by another of the molecules, on another bond or on a capping group may be faster. It also left out structures with a further bridge to a metal, which can be much lower. Most of that search ran on a quicker network that we taught to copy the potential, which then refined the lowest. A second search tried more of the waters on each metal, and other ways of sharing them and their protons, at the minima and saddles of the likelier paths, and a third did so again at those that then seemed to decide the barrier. DFT converged those that seemed clearly lower, and ωB97M-V chose among them. B3LYP-D4 binds each of a metal's ligands about 10 kJ/mol more weakly than ωB97M-V. That, and its liking for H₃O⁺, were then allowed for in choosing those forms, the paths and the side wells. All structures are closed shells, so no path by way of radicals, or of the solid's own electrons and holes, was searched.", "structures_and_vibrations": "B3LYP-D4 in PySCF, in a C-PCM continuum of water with SMD's radii (but at least 2 Å for metals), then converged the lowest candidates, followed each saddle downhill to both its ends by relaxations in short steps, and gave the vibrations, by differences of its forces. Its basis is def2-SVP on H to F, and def2-TZVP on heavier atoms without the main groups' f functions, with diffuse functions on N, chalcogens and halogens. Every structure, vibration and energy here is from DFT or beyond. ", "energies": "Final energies are single points by PySCF, in the def2-TZVPD basis with density fitting, in SMD's continuum of water at 25 °C, with SMD18's radii for Br and I and at least 2 Å for each metal. Elements past Kr have def2's scalar-relativistic core potentials, and there is no other relativity, no spin–orbit coupling and no counterpoise correction. The second continuum is C-PCM, with 1.2 times the van der Waals radii (1.32 Å for H, and at least 2.4 Å for metals) and no surface tensions. The values in a vacuum are on the same structures. There most ions with two or more negative charges don't bind their last electrons, which only the basis holds in. CCSD(T) is a composite estimate of its basis limit in a vacuum, with ωB97M-V's solvation energy added: Hartree–Fock in quadruple zeta, MP2's correlation extrapolated from triple and quadruple zeta (both by PySCF), and Psi4's DLPNO-CCSD(T) less its local MP2 in triple zeta, with its normal cut-offs, but for a tight one on pairs and looser ones on triples. The bases are jun-cc-pV(n+d)Z for H, B to F and Al to Cl, cc-pwCVnZ for the d block, and aug-cc-pwCVnZ less its highest diffuse shell for the heavier p block, with core potentials from Cu on. The d block's outer cores and the heavier p block's d shells are correlated, and other cores are frozen. On 14 small reactions of ours, the local approximation was 0.014 eV (0.6% of their mean size) from canonical CCSD(T) on average, and at most 0.04 eV (3%), and bound every complex a little too weakly.", "charges_and_bond_orders": "Charges, Wiberg's bond orders (both in intrinsic atomic orbitals) and frontier levels are ωB97M-V's in SMD. Atoms are numbered by their lines in that point's own structure, and angles are in degrees.", "free_energies": "A free energy adds to each method's energy the zero-point and thermal terms of a rigid rotor and harmonic oscillator, with Grimme's free-rotor entropy for soft modes, at 1 mol/L. Each state is the lowest arrangement that was found for it, with no symmetry number or entropy of conformers, so values are for one bond. Changes of conformer and of hydrogen bonds, the moves of protons away from an intermediate's centre or within the reactants' and products' complexes, and a metal's uptake of water are all taken to be fast.", "barriers_and_rates": "The barrier is the largest rise in free energy along the path, from the separate reactants, their complex, or any intermediate that is reached before that rise's top. B3LYP-D4, with estimated thermal terms, judges which minima off the path are so reached. But where such a minimum seemed deep enough to raise the barrier, and its way in lay within about 30 kJ/mol of that top, ωB97M-V at 25 °C settles it for all methods. Every method's barrier is along the path that is lowest by ωB97M-V, which needn't be its own lowest. Rates are Eyring's, with no tunnelling or recrossing. The continuum is that of pure water at 25 °C at every temperature, which is a rough stand-in for a hot or concentrated bath, and its own entropy is counted in the energy. Bringing molecules together costs a gas's entropy here, so a barrier from the separate reactants probably grows too fast with temperature, by roughly 15 kJ/mol in 100 K, and these rates give no reliable activation energy."}, "known_errors": "These calculations missed their check against measurements, in every method. On 31 measured rates of molecules in water, ωB97M-V's barriers are 13 kJ/mol (17%) off on average, which is over a hundredfold in rate. It orders 49 of 53 clearly different pairs of molecules' rates rightly, but its differences are about as far off as the measured ones are large. Against 19 etch rates of Si, Ge and their compounds, each taken as one site's barrier, it's 27 kJ/mol (30%) off, and orders only 16 of 21 clear pairs rightly, so it doesn't predict selectivities. Its 22 activation energies are 30 kJ/mol (51%) too low on average. No molecule tested an oxidation, fluoride's attack on Si, or any bond of Si or Ge but Si–O, and nothing tested HfO₂, ZrO₂, a low-k film or any III–V compound but AlN. For metals, ωB97M-V's barriers are 15 kJ/mol (29%) too low on average for eight exchanges on dissolved Al and Ga. Against nine etch rates of metals' oxides they are 44 (54%) too low, and order only 8 of 14 clear pairs rightly. In our own tests, three new searches in place of the one, with an earlier and less thorough way of following them up, moved 102 barriers by 4 kJ/mol (6%) on average, 13 of them by over 10, and by at most 26. Converging and vibrating the structures again in a triple-zeta basis on every atom moved 21 smaller cases' barriers by 1.2 kJ/mol (1.4%) on average, and by at most 4. The forces leave out the grid's response. Adding it, on a finer grid, moved 34 structures' free energies by 0.3 kJ/mol on average (0.4% of a typical barrier), and by at most 3.", "separate_reactants": {"about": "The zero of every level is the cluster alone at 1 mol/L, and the etchant together with its waters at 1 mol/L, each in the continuum. That leaves out the coming together of Cl⁻ and H₃O⁺ from a dilute bath, whose free energy is +22 kJ/mol by ωB97M-V at 1 mol/L, from three waters round each. The cluster's form has OH(In) and OH(In)(Zn) in place of the named form's O(In)(Zn) and OH₂(In), since none was found that is clearly lower by ωB97M-V. Its metal has taken up no more water there, so the other levels include any that it then binds.", "cluster": {"centre": "Zn2", "centre's_charge": 1.56, "centre's_neighbours": [{"atoms": "Zn2–O5", "group": "OH(In), which leaves", "length_ang": 1.995, "bond_order": 0.16, "charge": -1.03, "hydrogen_bonds_accepted": 0}, {"atoms": "Zn2–O1", "group": "OH", "length_ang": 1.892, "bond_order": 0.28, "charge": -1.2, "hydrogen_bonds_accepted": 0, "angle_from_the_leaving_atom": 127}, {"atoms": "Zn2–O3", "group": "OH₂", "length_ang": 2.065, "bond_order": 0.12, "charge": -0.85, "hydrogen_bonds_accepted": 0, "angle_from_the_leaving_atom": 99}, {"atoms": "Zn2–O4", "group": "OH₂", "length_ang": 2.064, "bond_order": 0.12, "charge": -0.85, "hydrogen_bonds_accepted": 0, "angle_from_the_leaving_atom": 97}], "highest_filled_eV": -10.295, "lowest_empty_eV": 0.027}, "etchant_with_its_waters": {"molecules": "Cl⁻ + H₃O⁺ + 2 H₂O", "highest_filled_eV": -9.665}}, "mechanism": "binding first: the metal takes a new group, beside its waters or in place of one, and the bond breaks afterwards", "lowest_path_found": [{"point": "the reactants' complex", "molecules": "InZnH₁₆O₁₀⁺ + Cl⁻", "free_energy_at_25_C_kJ_per_mol": {"ωB97M-V": -79.9, "PBE0-D3(BJ)": -59.2, "r²SCAN-D4": -74.9, "LC-ωPBE-D3(BJ)": -65.1, "ωB97M-V in C-PCM": -97.4}, "energy_without_thermal_terms_by_ωB97M-V_kJ_per_mol": -141.2, "centre": "Zn6", "centre's_charge": 1.57, "centre's_neighbours": [{"atoms": "Zn6–O5", "group": "OH(In), which leaves", "length_ang": 2.047, "bond_order": 0.14, "charge": -1.01, "hydrogen_bonds_accepted": 0}, {"atoms": "Zn6–O7", "group": "OH₂", "length_ang": 2.187, "bond_order": 0.09, "charge": -0.8, "hydrogen_bonds_accepted": 0, "angle_from_the_leaving_atom": 94}, {"atoms": "Zn6–O8", "group": "OH₂", "length_ang": 2.169, "bond_order": 0.1, "charge": -0.81, "hydrogen_bonds_accepted": 0, "angle_from_the_leaving_atom": 90}, {"atoms": "Zn6–O9", "group": "OH₂", "length_ang": 2.11, "bond_order": 0.12, "charge": -0.85, "hydrogen_bonds_accepted": 0, "angle_from_the_leaving_atom": 92}, {"atoms": "Zn6–O11", "group": "OH₂", "length_ang": 2.143, "bond_order": 0.11, "charge": -0.85, "hydrogen_bonds_accepted": 0, "angle_from_the_leaving_atom": 97}, {"atoms": "Zn6–O12", "group": "OH₂", "length_ang": 2.174, "bond_order": 0.1, "charge": -0.8, "hydrogen_bonds_accepted": 0, "angle_from_the_leaving_atom": 177}]}, {"point": "saddle 1", "what": "Between the two ends of its descents, Zn6–Cl10 forms.", "unstable_mode_per_cm": "80i", "that_mode_mostly_changes": ["Zn6–Cl10"], "free_energy_at_25_C_kJ_per_mol": {"ωB97M-V": -65.5, "PBE0-D3(BJ)": -47.5, "r²SCAN-D4": -64.7, "LC-ωPBE-D3(BJ)": -53.1, "ωB97M-V in C-PCM": -84.5}, "energy_without_thermal_terms_by_ωB97M-V_kJ_per_mol": -131.9, "centre": "Zn6", "centre's_charge": 1.55, "centre's_neighbours": [{"atoms": "Zn6–O5", "group": "OH(In), which leaves", "length_ang": 1.986, "bond_order": 0.16, "charge": -1.02, "hydrogen_bonds_accepted": 0}, {"atoms": "Zn6–O7", "group": "OH₂", "length_ang": 2.068, "bond_order": 0.14, "charge": -0.8, "hydrogen_bonds_accepted": 0, "angle_from_the_leaving_atom": 123}, {"atoms": "Zn6–O8", "group": "OH", "length_ang": 1.976, "bond_order": 0.18, "charge": -1.07, "hydrogen_bonds_accepted": 1, "angle_from_the_leaving_atom": 101}, {"atoms": "Zn6–Cl10", "group": "Cl", "length_ang": 2.867, "bond_order": 0.07, "charge": -0.81, "hydrogen_bonds_accepted": 1, "angle_from_the_leaving_atom": 82}, {"atoms": "Zn6–O12", "group": "OH₂", "length_ang": 2.061, "bond_order": 0.13, "charge": -0.85, "hydrogen_bonds_accepted": 0, "angle_from_the_leaving_atom": 108}]}, {"point": "intermediate 1", "what": "an intermediate with the bond whole, and a new group other than water on the metal", "molecules": "InZnH₁₂O₈Cl + 2 H₂O", "free_energy_at_25_C_kJ_per_mol": {"ωB97M-V": -100.8, "PBE0-D3(BJ)": -89.5, "r²SCAN-D4": -103.6, "LC-ωPBE-D3(BJ)": -95.0, "ωB97M-V in C-PCM": -123.0}, "energy_without_thermal_terms_by_ωB97M-V_kJ_per_mol": -169.4, "centre": "Zn6", "centre's_charge": 1.51, "centre's_neighbours": [{"atoms": "Zn6–O5", "group": "OH(In), which leaves", "length_ang": 1.995, "bond_order": 0.14, "charge": -1.03, "hydrogen_bonds_accepted": 0}, {"atoms": "Zn6–O7", "group": "OH₂", "length_ang": 2.07, "bond_order": 0.12, "charge": -0.86, "hydrogen_bonds_accepted": 0, "angle_from_the_leaving_atom": 96}, {"atoms": "Zn6–Cl10", "group": "Cl", "length_ang": 2.253, "bond_order": 0.29, "charge": -0.8, "hydrogen_bonds_accepted": 0, "angle_from_the_leaving_atom": 118}, {"atoms": "Zn6–O13", "group": "OH", "length_ang": 1.96, "bond_order": 0.18, "charge": -1.02, "hydrogen_bonds_accepted": 2, "angle_from_the_leaving_atom": 100}]}, {"point": "saddle 2", "what": "Between the two ends of its descents, Zn6–O8 forms and Zn6–O5 breaks.", "unstable_mode_per_cm": "92i", "that_mode_mostly_changes": ["O5–Zn6"], "free_energy_at_25_C_kJ_per_mol": {"ωB97M-V": -59.5, "PBE0-D3(BJ)": -43.4, "r²SCAN-D4": -61.2, "LC-ωPBE-D3(BJ)": -48.6, "ωB97M-V in C-PCM": -82.9}, "energy_without_thermal_terms_by_ωB97M-V_kJ_per_mol": -124.2, "centre": "Zn6", "centre's_charge": 1.52, "centre's_neighbours": [{"atoms": "Zn6–O5", "group": "OH(In), which leaves", "length_ang": 2.498, "bond_order": 0.05, "charge": -0.95, "hydrogen_bonds_accepted": 1}, {"atoms": "Zn6–O7", "group": "OH₂", "length_ang": 2.045, "bond_order": 0.13, "charge": -0.87, "hydrogen_bonds_accepted": 0, "angle_from_the_leaving_atom": 89}, {"atoms": "Zn6–O8", "group": "OH₂", "length_ang": 2.127, "bond_order": 0.11, "charge": -0.83, "hydrogen_bonds_accepted": 0, "angle_from_the_leaving_atom": 66}, {"atoms": "Zn6–Cl10", "group": "Cl", "length_ang": 2.325, "bond_order": 0.24, "charge": -0.83, "hydrogen_bonds_accepted": 0, "angle_from_the_leaving_atom": 160}, {"atoms": "Zn6–O13", "group": "OH", "length_ang": 1.962, "bond_order": 0.2, "charge": -1.0, "hydrogen_bonds_accepted": 2, "angle_from_the_leaving_atom": 81}]}, {"point": "the products' complex", "molecules": "InH₈O₆⁻ + ZnH₆O₃Cl⁺ + H₂O", "free_energy_at_25_C_kJ_per_mol": {"ωB97M-V": -81.8, "PBE0-D3(BJ)": -75.8, "r²SCAN-D4": -89.7, "LC-ωPBE-D3(BJ)": -80.0, "ωB97M-V in C-PCM": -104.9}, "energy_without_thermal_terms_by_ωB97M-V_kJ_per_mol": -131.6, "centre": "Zn6", "centre's_charge": 1.52, "centre's_neighbours": [{"atoms": "Zn6–O5", "group": "OH(In), which leaves", "length_ang": 3.701, "bond_order": 0, "charge": -0.91, "hydrogen_bonds_accepted": 1}, {"atoms": "Zn6–O7", "group": "OH₂", "length_ang": 2.007, "bond_order": 0.15, "charge": -0.89, "hydrogen_bonds_accepted": 0}, {"atoms": "Zn6–O8", "group": "OH₂", "length_ang": 2.005, "bond_order": 0.14, "charge": -0.89, "hydrogen_bonds_accepted": 0}, {"atoms": "Zn6–O9", "group": "OH₂", "length_ang": 2.015, "bond_order": 0.15, "charge": -0.88, "hydrogen_bonds_accepted": 0}, {"atoms": "Zn6–Cl10", "group": "Cl", "length_ang": 2.244, "bond_order": 0.29, "charge": -0.81, "hydrogen_bonds_accepted": 0}]}], "barrier": {"at_25_C_kJ_per_mol": {"ωB97M-V": 41.3, "PBE0-D3(BJ)": 46.1, "r²SCAN-D4": 42.4, "LC-ωPBE-D3(BJ)": 46.4, "ωB97M-V in C-PCM": 40.1}, "range_over_the_methods_kJ_per_mol": 6.3, "that_range_as_percent_of_ωB97M-V's_barrier": 15, "by_ωB97M-V_it_runs": "from intermediate 1 to saddle 2", "its_parts_by_ωB97M-V_kJ_per_mol": {"energy_in_a_vacuum": 69.2, "the_continuum": -23.9, "zero_point_energy": -3.5, "thermal_enthalpy": 0.0, "minus_T_times_entropy": -0.5}, "the_same_rise_by_the_structures'_B3LYP-D4_kJ_per_mol": 47.8}, "rates": [{"celsius": 25, "barrier_by_ωB97M-V_kJ_per_mol": 41.3, "log10_of_the_rate_per_second_with_1_mol_per_L_of_etchant_with_its_parts_together": {"ωB97M-V": 5.6, "PBE0-D3(BJ)": 4.7, "r²SCAN-D4": 5.4, "LC-ωPBE-D3(BJ)": 4.7, "ωB97M-V in C-PCM": 5.8}}, {"celsius": 80, "barrier_by_ωB97M-V_kJ_per_mol": 41.2, "log10_of_the_rate_per_second_with_1_mol_per_L_of_etchant_with_its_parts_together": {"ωB97M-V": 6.8, "PBE0-D3(BJ)": 6.1, "r²SCAN-D4": 6.6, "LC-ωPBE-D3(BJ)": 6.0, "ωB97M-V in C-PCM": 6.9}}], "net_reaction": {"about": "That bond's reaction with the neutral reagent, between separate molecules in the continuum with no explicit water, each at 1 mol/L but for water, which is pure. The form of [OH][Zn](<-[OH2])(<-[OH2])[O][In]([OH])([OH])<-[OH2] that is used has OH(In) and OH(In)(Zn) in place of the named form's O(In)(Zn) and OH₂(In), since none was found that is clearly lower by ωB97M-V. Against eight measured equilibria, ωB97M-V's net reactions are 28 kJ/mol (109%) too favourable for the four in which HF replaces a borate's OH, and 6 (47%) off on average for the rest.", "smiles": "Cl + [OH][Zn](<-[OH2])(<-[OH2])[O][In]([OH])([OH])<-[OH2] >> [OH][In]([OH])([OH])<-[OH2] + [OH][Zn](<-[OH2])(<-[OH2])[Cl]", "free_energy_at_25_C_kJ_per_mol": {"ωB97M-V": -48.4, "PBE0-D3(BJ)": -44.6, "r²SCAN-D4": -39.9, "LC-ωPBE-D3(BJ)": -43.8, "CCSD(T)": -48.4, "ωB97M-V in C-PCM": -30.4}, "energy_without_thermal_terms_by_ωB97M-V_kJ_per_mol": -24.4}, "starts_in_the_search": 12363, "series": ["Zn(OH)(H₂O)₂ bound to a metal through O, in which what changes is the group that leaves", "Zn(OH)(H₂O)₂–OIn(OH)₂(H₂O) with each etchant"], "structures_ang": {"the separate cluster": ["O -0.963 1.696 3.061", "Zn -0.475 0.694 1.532", "O 1.407 -0.132 1.733", "O -1.546 -1.022 1.121", "O -0.326 1.356 -0.344", "In 0.447 -0.054 -1.745", "O 0.834 0.687 -3.608", "O 2.078 -0.802 -0.687", "O -1.106 -1.399 -1.400", "H -1.782 2.187 2.902", "H 1.758 -0.433 0.825", "H 1.451 -0.904 2.319", "H 0.118 2.216 -0.406", "H -2.498 -0.946 1.291", "H -0.008 0.839 -4.066", "H 2.913 -0.426 -1.006", "H -1.442 -1.255 0.132", "H -0.860 -2.301 -1.656"], "the reactants' complex": ["O -0.172 3.627 -2.236", "In -0.425 1.726 -1.465", "O -0.869 -0.006 -2.569", "O -2.359 1.816 -0.548", "O 0.332 1.156 0.439", "Zn -0.162 -0.710 1.120", "O -0.304 -0.071 3.207", "O 1.930 -1.087 1.553", "O -2.221 -0.321 0.876", "Cl 3.093 -1.255 -1.310", "O 0.007 -1.712 -0.767", "O -0.679 -2.658 1.935", "O 1.792 1.424 -2.238", "H -0.944 4.162 -1.996", "H -0.285 -0.079 -3.338", "H -1.204 0.211 3.436", "H -3.055 1.796 -1.221", "H 0.254 0.704 3.387", "H 2.077 -1.927 2.016", "H 1.294 1.267 0.466", "H -2.360 0.512 0.293", "H -2.684 -1.044 0.426", "H 2.387 2.137 -1.954", "H 0.964 -1.746 -0.992", "H -0.379 -1.128 -1.497", "H -0.360 -3.388 1.381", "H -0.315 -2.829 2.819", "H 2.217 0.585 -1.922", "H 2.431 -1.163 0.701"], "saddle 1": ["O 0.168 -0.411 3.067", "In -0.406 1.546 0.050", "O 1.128 2.992 -0.959", "O -1.170 1.083 -2.012", "O 1.098 0.072 -0.379", "Zn 0.472 -1.724 -0.953", "O 1.766 -3.206 -1.587", "O -0.529 -1.273 -2.595", "O -1.504 3.296 0.288", "Cl 1.902 -2.544 1.393", "O 0.879 1.919 1.947", "O -1.142 -2.248 0.216", "O -1.612 0.105 1.093", "H 0.729 -1.092 2.638", "H 1.759 2.523 -1.531", "H 1.357 -3.959 -2.046", "H -2.133 1.174 -2.076", "H -0.599 -0.306 2.444", "H -0.932 0.097 -2.314", "H 1.662 -0.072 0.397", "H -2.316 3.094 0.776", "H 0.711 3.660 -1.528", "H -2.519 0.409 1.246", "H 0.735 1.108 2.514", "H 0.556 2.672 2.468", "H -1.441 -1.340 0.594", "H -0.795 -2.741 0.978", "H 2.139 -3.557 -0.752", "H 0.038 -1.275 -3.379"], "intermediate 1": ["O 2.397 -0.885 -0.559", "In 0.460 0.244 -1.023", "O 1.154 1.701 0.585", "O -1.515 1.112 -1.072", "O -0.385 -1.135 0.392", "Zn -1.015 -0.439 2.152", "O -2.256 1.029 1.384", "O -2.689 -0.746 -2.576", "O 1.483 1.367 -2.449", "Cl -2.159 -1.839 3.497", "O 2.615 -1.103 2.074", "O -0.083 -1.377 -2.586", "O 0.604 0.481 2.764", "H 3.175 -0.428 -0.916", "H 0.952 1.323 1.517", "H 3.448 -0.761 2.433", "H 2.545 -0.962 0.433", "H -2.032 1.123 0.386", "H -2.381 0.003 -1.987", "H -3.226 -1.318 -2.007", "H 0.306 -1.194 -3.457", "H -1.504 1.994 -1.472", "H -3.200 0.814 1.438", "H 1.074 1.229 -3.317", "H 1.899 -0.496 2.429", "H -1.071 -1.294 -2.704", "H 0.181 -1.913 0.497", "H 0.676 2.542 0.523", "H 0.548 0.926 3.621"], "saddle 2": ["O 2.289 -0.681 -1.192", "In 0.571 0.880 -1.137", "O 1.227 1.278 1.018", "O -1.140 2.139 -0.946", "O -0.652 -0.745 -0.559", "Zn -1.691 -0.518 1.702", "O -2.123 1.435 1.277", "O -2.966 -1.402 0.247", "O 1.993 2.179 -1.937", "Cl -2.941 -1.054 3.588", "O 1.828 -2.257 0.901", "O 0.045 0.252 -3.344", "O 0.181 -0.697 2.259", "H 3.158 -0.255 -1.126", "H 2.193 1.257 1.107", "H 1.216 -1.709 1.481", "H 2.212 -1.285 -0.394", "H -1.753 1.768 0.362", "H -3.106 -2.355 0.362", "H -2.216 -1.296 -0.408", "H -0.352 -0.634 -3.386", "H -0.881 3.072 -0.944", "H -3.075 1.617 1.275", "H 1.588 3.050 -2.063", "H 2.584 -2.491 1.460", "H 0.816 0.218 -3.934", "H -0.125 -1.555 -0.491", "H 0.866 0.513 1.601", "H 0.254 -0.725 3.224"], "the products' complex": ["O -1.382 0.500 -0.937", "In 0.665 0.006 -0.549", "O 1.427 1.219 -2.119", "O 1.040 1.418 1.026", "O 0.194 -1.566 0.813", "Zn -2.169 0.581 2.683", "O -1.014 2.154 2.215", "O -3.004 0.161 0.909", "O -0.927 -0.982 2.959", "Cl -3.591 0.938 4.383", "O 1.047 -0.160 -4.303", "O 2.939 -0.726 -0.328", "O 0.624 -1.717 -2.157", "H -1.687 0.088 -1.758", "H 2.370 1.387 -1.976", "H -0.256 -0.823 3.641", "H 0.268 0.189 -4.761", "H -0.752 2.682 2.984", "H -2.320 0.271 0.096", "H -3.355 -0.742 0.861", "H 3.135 -1.475 -0.915", "H 1.481 2.196 0.652", "H -0.117 1.866 1.711", "H -0.409 -1.233 2.068", "H 1.216 0.475 -3.532", "H 3.140 -1.049 0.566", "H 0.964 -2.134 0.960", "H -0.200 -2.227 -2.134", "H 0.672 -1.298 -3.058"]}, "run_times": ["search by a learned potential (OrbMol-v2) plus a model of solvation (29 atoms): 780 s on 32 vCPUs (AMD EPYC).", "convergence of saddles, with the descents to their ends, by B3LYP-D4 in C-PCM water, in PySCF, 4 runs (29 atoms): 760 to 1,000 s each on 16 vCPUs (AMD EPYC, Intel Xeon).", "relaxation of the lowest candidates by B3LYP-D4 in C-PCM water, in PySCF, 6 runs (29 atoms): 300 to 605 s each on 16 vCPUs (AMD EPYC, Intel Xeon).", "search by a learned potential (OrbMol-v2) plus a model of solvation, 8 runs (11 to 29 atoms): 100 to 1,968 s each on 16 vCPUs (AMD EPYC, Intel Xeon).", "vibrations by B3LYP-D4 in C-PCM water, in PySCF, 7 runs (29 atoms): 880 to 1,041 s each on 32 vCPUs (AMD EPYC, Intel Xeon).", "def2-TZVPD single points in PySCF, in four functionals in SMD water, and in ωB97M-V also in C-PCM and a vacuum, 10 runs (29 atoms): 656 to 1,117 s each on 8 vCPUs (AMD EPYC, Intel Xeon).", "relaxation of the lowest candidates by B3LYP-D4 in C-PCM water, in PySCF (18 atoms): 431 s on 8 vCPUs (AMD EPYC).", "vibrations by B3LYP-D4 in C-PCM water, in PySCF (18 atoms): 409 s on 16 vCPUs (AMD EPYC).", "relaxation of the lowest candidates by B3LYP-D4 in C-PCM water, in PySCF, 4 runs (2 to 11 atoms): 16 to 324 s each on 4 vCPUs (AMD EPYC, Intel Xeon).", "vibrations by B3LYP-D4 in C-PCM water, in PySCF, 4 runs (2 to 11 atoms): 7 to 196 s each on 4 vCPUs (AMD EPYC).", "search by a learned potential (OrbMol-v2) plus a model of solvation, 3 runs (2 to 10 atoms): 9 to 241 s each on 4 vCPUs (AMD EPYC).", "def2-TZVPD single points in PySCF, in four functionals in SMD water, and in ωB97M-V also in C-PCM and a vacuum, 5 runs (2 to 18 atoms): 9 to 536 s each on 4 vCPUs (AMD EPYC)."]}